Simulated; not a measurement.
{"formula": "MgSnAs2", "space_group": "I-42d", "property": "self-trapping of a carrier as a small polaron", "of": {"carrier": "hole"}, "method": {"name": "r²SCAN+rVV10 supercell at one k-point, searched from several distortions in PBEsol, with the carrier's self-interaction avoided by taking its energy from an orbital of the distorted, neutral cell and its forces from a run with a twentieth of it", "program": "VASP 6.6.1, with our DFT code for the permittivities", "known_error": "In 34 cases in oxides and halides, of which only three were free holes, it agreed with measurement on whether a carrier traps itself."}, "notes": ["A starting distortion around a single atom was calculated for As, and for no other element.", "The values leave out spin–orbit coupling."], "caution": "The crystal's structure or ground state is in some doubt; see the notes after the results.", "values": {"trapping_energy_eV": 0.0}, "structure": {"cell": {"a": 6.072, "c": 11.871}, "sites": [["Mg", "4a", 0, 0, 0], ["Sn", "4b", 0, 0, 0.5], ["As", "8d", 0.2499, 0.25, 0.125]], "relaxed_in": "r²SCAN+rVV10", "starting_structure": "a calculated one from the Materials Project"}, "ground_state": {"method": "r²SCAN+rVV10", "program": "our DFT code", "energy_above_hull_meV_per_atom": 0, "magnetic_order": "none"}, "notes_on_the_results": {"notes": ["The supercell has 48 atoms, and its images lie 11.3 Å apart. In that cell, at one mean-value k-point, away from Γ, VASP relaxed one starting distortion with PBEsol, in which it never bound the hole, and then that one with r²SCAN+rVV10. In r²SCAN+rVV10, at that k-point, the undistorted cell's highest filled orbital is 82% on As and 13% on Sn, counting only what lies within spheres about the atoms.", "No self-trapped hole was found. From the likeliest starting structure it spread too far to count as localised in both functionals, even when the forces that it exerts on the atoms were artificially increased. So the trapping energy is given as 0. A large polaron, wider than the cell, isn't ruled out.", "The remaining notes are on the crystal's structure and ground state.", "At its size, the gap in r²SCAN+rVV10 is typically 20 to 40% too narrow, by our tests, and can be under half the real one."]}, "run_times": {"this_property": ["Our DFT code, r²SCAN single point, 2 runs (8 atoms): 5 s (75 k-points) and 12 s (200 k-points) on 4 vCPUs.", "Our DFT code, r²SCAN single point with band energies, 2 runs (8 atoms, 75 k-points): 17 s (bands at 3 k-points) and 23 s (bands at 49 k-points) on 4 vCPUs.", "Our DFT code, r²SCAN DFPT Γ-point phonons, permittivity and Born charges with their ground state (8 atoms, 5×5×5 k-mesh, 9×9×9 k-mesh for the density and further k-points of its own for the field's response): 73 s on 16 vCPUs (AMD EPYC)."]}}